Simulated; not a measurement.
{"material": "amorphous Zr₇₁Au₁₉Cu₁₀", "nominal_atomic_percent": {"Au": 19.0, "Cu": 10.0, "Zr": 71.0}, "how_its_cells_were_made": "The learned potential PET-MAD-S 1.6 cooled 6 melts of about 100 atoms (starting temperature 1900 to 2200 K) at 15 to 17 K/ps, with its pressure corrected to DFT's, to 45% of their starting temperature, and then to 300 K in a few ps. VASP, in r²SCAN at one k-point, without spin, then relaxed each glass's atoms and volume at 0 K. So fast a quench leaves more disorder than a real glass has, and the composition may really crystallise or unmix.", "cell": "Number 6 of 6. One cell's values scatter about the glass's.", "atoms_in_the_cell": {"Au": 20, "Cu": 10, "Zr": 73}, "structure": {"method": "A learned potential's quench, relaxed in r²SCAN by VASP.", "cubic_cell_side_angstrom": 12.926, "positions_angstrom": {"Au": [[5.87, 2.68, 7.69], [7.29, 5.19, 2.41], [5.61, 8.51, 6.03], [1.74, 8.4, 6.1], [1.87, 11.48, 0.75], [11.4, 6.08, 5.18], [10.69, 5.49, 9.66], [11.43, 8.5, 1.54], [9.06, 4.91, 0.16], [8.31, 11.33, 4.86], [12.01, 1.52, 12.13], [5.63, 11.01, 11.04], [1.58, 4.38, 8.51], [11.86, 11.53, 0.66], [11.17, 11.2, 5.43], [2.97, 1.24, 1.4], [0.19, 0.54, 4.47], [7.99, 1.03, 9.06], [12.78, 6.65, 7.88], [8.09, 8.31, 11.33]], "Cu": [[0.06, 4.92, 3.05], [10.45, 1.66, 8.48], [5.45, 0.85, 0.86], [3.41, 7.8, 10.16], [2.17, 4.28, 11.04], [1.72, 1.77, 11.58], [11.79, 0.75, 6.69], [9.23, 4.5, 5.46], [6.64, 11.07, 7.13], [9.74, 2.1, 6.03]], "Zr": [[7.29, 0.44, 11.74], [8.03, 10.66, 9.62], [0.33, 7.66, 3.69], [11.82, 8.83, 6.59], [11.31, 3.44, 1.34], [5.46, 8.44, 12.26], [2.22, 8.75, 1.28], [3.37, 2.36, 9.35], [11.77, 3.91, 7.66], [6.23, 5.57, 12.64], [12.48, 4.06, 11.25], [7.79, 6.83, 4.65], [3.21, 6.33, 12.62], [2.06, 2.88, 3.83], [4.68, 5.38, 9.95], [1.23, 2.13, 6.66], [9.95, 10.11, 12.09], [3.76, 3.83, 6.37], [7.42, 0.01, 2.55], [5.3, 11.52, 4.76], [7.28, 2.78, 0.71], [1.14, 5.24, 5.69], [11.8, 11.36, 8.54], [9.6, 6.48, 7.25], [3.14, 6.77, 7.8], [3.28, 9.31, 4.0], [11.74, 3.2, 4.58], [4.54, 3.99, 2.12], [10.69, 6.91, 12.11], [0.8, 6.74, 10.44], [10.23, 5.77, 2.66], [4.57, 11.06, 1.63], [0.19, 0.84, 1.7], [10.09, 8.69, 4.18], [8.83, 2.77, 3.35], [0.19, 6.25, 0.64], [8.51, 9.16, 6.82], [4.36, 3.13, 12.25], [8.58, 3.61, 7.97], [3.01, 10.1, 11.06], [7.99, 5.93, 10.02], [1.06, 9.44, 8.87], [2.58, 12.34, 3.64], [6.81, 9.49, 3.39], [6.44, 3.95, 4.8], [9.32, 12.4, 7.25], [9.72, 0.6, 0.72], [8.29, 7.86, 1.36], [10.87, 8.55, 9.53], [5.47, 12.78, 8.85], [0.53, 12.0, 11.22], [9.44, 2.86, 11.1], [2.38, 12.4, 8.94], [4.29, 6.33, 4.9], [7.18, 0.99, 5.8], [3.8, 0.11, 11.76], [9.55, 10.75, 2.28], [10.21, 12.75, 10.52], [5.96, 8.33, 8.97], [0.07, 1.42, 9.34], [1.55, 3.58, 0.77], [7.37, 10.78, 0.42], [5.16, 7.36, 2.1], [10.37, 0.4, 3.81], [6.38, 5.77, 7.31], [5.0, 1.35, 3.57], [12.91, 10.59, 3.15], [1.13, 11.31, 6.18], [6.54, 3.16, 10.43], [3.88, 0.67, 6.37], [3.89, 10.27, 7.51], [2.49, 5.96, 2.57], [12.9, 9.17, 11.98]]}}, "density": {"method": "The volume that VASP's r²SCAN gave after the learned potential's quench.", "known_error": "Against 31 measured amorphous metals it was 3% high on average, and its root-mean-square error in a change was 9%.", "g_per_cm3": 8.64}, "resistivity": {"method": "Calculated by the Kubo–Greenwood formula, in r²SCAN without spin, by our plane-wave PAW DFT code, at 500 eV on a shifted 3×3×3 mesh. The formula's delta function is broadened to a half-width of 0.1 eV at 1/e of its height. The conductivity is averaged over the axes. The structure is VASP's relaxed one, with no thermal motion, so the temperature enters only by the Fermi function. Spin–orbit coupling, localisation beyond the cell, and a real sample's impurities, voids and surfaces are left out.", "known_error": "It narrowly missed our bar on 93 measured amorphous metals with under 40% of Mn, Fe and Co. It was about 10% low on average, and the root-mean-square error of the logarithm was 26% (32% among films), against 53% for one constant. By a split made afterwards, the 71 that are based on transition metals give 21% against 28%, with 83% of clearly different pairs in the right order, where our bar is 85%. All ten that measure over 300 µΩ cm came out at 0.4 to 0.7 of that. Only one of the 93 held nitrogen, and none was a boride or phosphide of an early transition metal.", "at_300_k_microohm_cm": 183.0, "at_other_broadenings_microohm_cm": {"0.05 eV": 191.0, "0.2 eV": 174.0, "0.4 eV": 166.0}, "notes_on_the_results": {"cautions": ["Among the checked alloys that were calculated at 100 to 200 µΩ cm, one constant did as well as this method (22%), so a small difference from another such alloy may not be real."]}}, "density_of_states": {"method": "Our sums over the same levels, in r²SCAN without spin, by our plane-wave PAW DFT code, each broadened by exp(−x²/s²) with s = 0.15 eV, and counting both spins.", "known_error": "It wasn't checked against measurements. A measured Sommerfeld coefficient is larger than the bare one, by the electrons' coupling to vibrations and spins.", "at_the_fermi_level_per_ev_and_atom": 0.94}, "run_times": ["r²SCAN ground state and Kubo–Greenwood sums in our DFT code (103 atoms): 521 s on 16 vCPUs (AMD EPYC)."]}